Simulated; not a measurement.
{"formula": "Ti2V4Au3C3", "space_group": "C2/c", "property": "relaxed structure and formation energy", "method": {"name": "r²SCAN", "program": "our DFT code", "known_error": "On alloys and other crystals with few anions or none in our tests, it missed measured formation enthalpies by 0.05 eV per atom and volumes by 1.5% on average. Its competing phases and elements may have used any of our builds. Put on one zero, their energies agreed within 0.13 meV per atom in nine of ten, but about one magnetic run in fifty ended in another state."}, "notes": ["A learned potential took the relaxation's first steps, and DFT finished it. No distortion of lower symmetry was looked for, except any that an order of spins or orbitals brings, so the crystal may be unstable against one.", "The values with spin–orbit coupling rest on a further run, with no atom moved. All the others leave it out. In our tests on six compounds, our DFT code and VASP differed by 0.01 eV per atom on average in the coupling's effect on the formation energy.", "The hull is built from a list of measured and predicted phases of these elements, in the same method. Most of those were relaxed by a learned potential and then loosely by DFT, which in a few left the potential's cell as it was.", "In our tests the cohesive energies of 22 transition metals missed by 0.4 eV per atom on average, and a compound carries its elements' errors in proportion.", "The states at the Fermi level are averaged over about 0.1 eV.", "A label such as V1 counts that element's sites, in the structure's order.", "The formation energy is relative to ω-Ti (lower in r²SCAN than its usual form), bcc V, fcc Au and graphite.", "Our list of phases has no other structure of this formula, so none was compared."], "values": {"formation_energy_eV_per_atom": -0.55, "energy_above_hull_meV_per_atom": 48, "cohesive_energy_eV_per_atom": 5.65, "band_gap_eV": 0.0, "states_at_fermi_level_per_eV_per_atom": 0.61, "unenhanced_sommerfeld_coefficient_mJ_per_K2_per_mol_of_atoms": 1.43, "density_g_per_cm3": 9.99, "volume_Å3_per_atom": 12.84, "magnetic_order": "none", "formation_energy_with_spin_orbit_eV_per_atom": -0.566, "band_gap_with_spin_orbit_eV": 0.0, "states_at_fermi_level_with_spin_orbit_per_eV_per_atom": 0.6, "dimensions_of_bonding": 3, "is_polar": false, "nearest_neighbours_Å": {"V–C": 2.0, "Ti–C": 2.11, "Ti–Au": 2.8}, "neighbours": {"Ti": "3 C (2 at 2.11 and 1 at 2.12 Å), 3 Au (2 at 2.80 and 1 at 2.81 Å), 8 V at 2.82 to 3.02 Å and 1 Ti at 2.94 Å", "V1 and V2": "3 C at 2.00 to 2.02 Å, 5 V at 2.71 to 3.01 Å, 4 Ti at 2.82 to 3.02 Å and 3 Au at 2.83 to 2.84 Å", "Au1 and Au2": "2 Ti at 2.80 to 2.81 Å, 4 V at 2.83 to 2.84 Å and 6 Au at 2.89 to 3.18 Å [anticuboctahedron]", "C1 and C2": "4 V at 2.00 to 2.02 Å and 2 Ti at 2.11 to 2.12 Å [CV₄Ti₂ octahedron, angles 84 to 97°]"}, "lowest_mixture_of_other_formulas": [{"formula": "TiAu2", "space_group": "Cmcm", "share_of_atoms": 0.375, "formation_energy_eV_per_atom": -0.489, "structure_is_from": "our own calculations"}, {"formula": "V2C", "space_group": "Pnma", "share_of_atoms": 0.25, "formation_energy_eV_per_atom": -0.572, "structure_is_by_analogy": true}, {"formula": "V6C5", "space_group": "P3_112", "share_of_atoms": 0.229, "formation_energy_eV_per_atom": -0.662, "structure_is_from": "the Materials Project"}, {"formula": "Ti2V2C3", "space_group": "C2/m", "share_of_atoms": 0.146, "formation_energy_eV_per_atom": -0.817, "structure_is_from": "Alexandria"}], "energy_above_that_mixture_meV_per_atom": 48}, "structure": {"cell": {"a": 8.945, "b": 5.176, "c": 13.634, "beta": 102.56}, "sites": [["Ti", "8f", 0.0509, 0.0812, 0.9091], ["V", "8f", 0.1092, 0.4121, 0.0779], ["V", "8f", 0.2265, 0.4197, 0.4221], ["Au", "4e", 0, 0.5626, 0.25], ["Au", "8f", 0.1777, 0.0953, 0.2508], ["C", "4c", 0.25, 0.25, 0], ["C", "8f", 0.0845, 0.253, 0.5]], "relaxed_in": "r²SCAN", "before_relaxation": {"source": "a calculated one from the Open Quantum Materials Database", "space_group": "C2/c", "cell": {"a": 8.969, "b": 5.181, "c": 13.775, "beta": 102.45}, "sites": [["Ti", "8f", 0.0514, 0.0814, 0.9102], ["V", "8f", 0.1091, 0.4119, 0.0778], ["V", "8f", 0.2265, 0.4194, 0.4221], ["Au", "4e", 0, 0.565, 0.25], ["Au", "8f", 0.1759, 0.0916, 0.2507], ["C", "4c", 0.25, 0.25, 0], ["C", "8f", 0.0848, 0.254, 0.5]]}}, "notes_on_the_results": {"notes": ["Through its 3 C, Ti shares edges with 1 Ti and 2 V, and corners with 1 Ti (Ti–C–Ti 180°) and 8 V. Through its 3 C, each V shares edges with 1 Ti and 2 V, and corners with 4 Ti and 5 V (V–C–V 95 to 180°). That count leaves out Au.", "The V₂C in the mixture lies 9 meV per atom below a measured form, which is in space group Pbcn (COD 1533881).", "No lower state came from starting with parallel or opposed spins."]}, "run_times": {"relaxation_and_ground_state": ["The learned potential PET-OMat, first guess at the structure, which DFT may not use (24 atoms): 9 s on 4 vCPUs (AMD EPYC).", "Our DFT code, r²SCAN single point, 12 runs: from 7 s (24 atoms, 120 k-points, light settings) to 51 s (24 atoms, 120 k-points, spin-polarised, light settings) on 16 vCPUs, summing to 6.4 min.", "Our DFT code, r²SCAN relaxation (24 atoms, 147 k-points, 6 steps): 39 s on 16 vCPUs (Intel Xeon).", "Our DFT code, r²SCAN single point with band energies (24 atoms, 192 k-points, bands at 203 k-points): 57 s on 16 vCPUs (Intel Xeon).", "Our DFT code, r²SCAN single point with density of states (24 atoms, 72 k-points, 576-point k-mesh for the density of states): 24 s on 16 vCPUs (Intel Xeon).", "Our DFT code, r²SCAN+SOC single point with density of states (24 atoms, 72 k-points, 576-point k-mesh for the density of states): 2.3 min on 16 vCPUs (Intel Xeon).", "Together these used 2.9 vCPU-hours."]}}